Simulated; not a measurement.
{"material": "amorphous SiO₂/largely crystalline HfO₂ with an oxide layer of 50% V and 50% W", "family": "dipole layers between amorphous silica and largely crystalline hafnia", "design": {"dopant": "V", "codopant": "W", "share": 50}, "added_cations_1e14_per_cm2": {"V": 3.63, "W": 3.63}, "method": "Learned potentials made this structure. NEP89 quenched the two films, and PET-MAD relaxed them, and then, with every mass set to 25 u, melted the middle of the stack at 5000 K, held it at 3200 K for 4.5 ps, cooled it to 1400 K in 9 ps and then to 100 K, and relaxed it. r²SCAN at 500 eV (PAW, Γ point, dipole correction) then relaxed it for up to 12 steps, towards 0.12 eV/Å. Atoms tagged 0 stayed where the potentials put them, and those tagged 2 moved as one body. The undoped stacks' and crystalline oxides' values were calculated beforehand in the DFT code, with the same PAW files. A threshold shift is the vacuum step of a blank, which is the same stack with a layer of HfO₂, less this stack's. Each film's order is measured by the strongest Bragg peak of its outermost 12 cations, which is 1 in a perfect crystal. With only that many atoms, even a glass has a sizeable peak by chance. They are mostly atoms that are held during the melt, so either film can be less ordered nearer the layer. A cell counts only if a chain of bonds to oxygen joins the silica to the hafnia. By our own rule, a bond is within 1.25 times the sum of two covalent radii, or 3.1 Å for Ag, Cd, Hg, Tl, Pb, Bi and Po. This test wasn't applied to the blank's cells, or to those of the check against measurements.", "check_against_measurements": "This method missed its check: for six elements, differences between mean shifts were 0.32 V off, where 0.25 was allowed and predicting no change gives 0.44. That supports a large change's direction, and not its size. The other quantities are unchecked. No measured shift was compared for V. No measured shift was compared for W.", "limits": "There is no silicon channel, gate metal or fixed charge, and the layer was put at the interface by hand. The potentials have no explicit long-range electrostatics. PET-MAD's energies favour large dipoles more than r²SCAN's do, so it probably exaggerates differences between layers. The slab's free faces can set its gap. The melt's height is fixed by an assumed volume for each oxide, which the added thickness mostly repeats.", "zero_of_the_shifts": "The blank only adds HfO₂ to HfO₂, which should shift nothing, yet its vacuum step lies 0.26 ± 0.05 V from that of the stack with no layer, for an unknown cause. So the zero of these shifts is unsure by about that much, and those from the blank were mostly more negative than the measured ones. This layer's mean shift is negative from the blank and positive from the stack with no layer, so the calculation doesn't show which way it moves a threshold.", "threshold_shift_of_all_cells_V": {"mean": -0.227, "standard_error": 0.069, "cells": 107, "mean_from_the_stack_with_no_layer": 0.031}, "r2SCAN": {"vacuum_step_hafnia_less_silica_eV": 0.337, "slab_gap_eV": 1.961, "highest_filled_state_shares": {"O": 0.93, "Si": 0.0, "Hf": 0.07, "W": 0.0, "V": 0.0}, "lowest_empty_state_shares": {"O": 0.23, "Si": 0.0, "Hf": 0.03, "W": 0.0, "V": 0.74}, "threshold_shift_V": -1.253, "largest_force_left_eV_per_angstrom": 0.063, "dopants": {"V": {"effective_coordination_number": 3.89, "oxygen_bond_angstrom": 1.728, "share_of_its_oxygens_on_Si": 0.18, "share_of_its_oxygens_on_Hf": 0.47}, "W": {"effective_coordination_number": 4.86, "oxygen_bond_angstrom": 1.837, "share_of_its_oxygens_on_Si": 0.35, "share_of_its_oxygens_on_Hf": 0.4}}, "strongest_Bragg_peak_of_the_outermost": {"Hf": 1.0, "Si": 0.61}, "fewest_bonds_to_cut_to_part_the_films": 7, "Si_O_Si_bridges": 43, "oxygens_on_one_Si": 10, "O_O_bonds": 0}, "structure_from_the_learned_potentials": {"cell_angstrom": [10.5, 10.5, 31.0], "elements": "O O O O O O O O O O Si O O Si O Si O Si Si Si O O Si O Si Si O O O O O O O O O Si Si Si Si O O O O Si Si Si Si O O O O O O Si O Si Si Si O Si Si O O O Si O O O O O O O O O Hf O O Hf O O O O Hf Hf O Hf Hf O O O O O O O Hf Hf Hf O O O Hf O O O O Hf O O O O O Hf Hf O O O O Hf O O O Hf Hf O O Hf Hf O O O Hf O Hf O O Hf Hf O Hf O Hf O O O O O W W O V W O O O O O O O O O V O O O O O V O O O O W V O", "tags": "111111010110011001101100110001111110100000001100101011010100010101000000212212122222111121121111122112211112221212222211212122112222211111212211111111111111111111111111111111", "positions_angstrom": [[8.082, 7.35, 16.911], [2.505, 2.453, 14.355], [9.648, 9.686, 11.123], [1.198, 0.606, 10.319], [4.216, 0.77, 12.758], [6.868, 4.52, 14.823], [4.453, 9.65, 7.025], [0.174, 1.396, 18.261], [8.537, 1.467, 6.576], [8.935, 7.217, 10.814], [0.085, 4.576, 15.657], [7.376, 3.233, 5.264], [0.946, 4.693, 7.265], [1.638, 3.564, 13.365], [5.694, 10.409, 10.719], [6.876, 3.673, 9.187], [5.668, 2.308, 6.788], [4.853, 9.994, 12.054], [0.985, 2.22, 10.59], [7.638, 4.477, 6.304], [7.459, 4.862, 10.138], [6.945, 2.131, 9.722], [7.037, 1.801, 6.049], [3.736, 7.984, 9.084], [9.384, 3.488, 12.13], [10.395, 10.285, 9.817], [4.227, 7.091, 6.677], [0.634, 2.072, 6.857], [2.06, 8.692, 7.159], [9.215, 5.37, 15.271], [9.806, 8.05, 13.209], [3.301, 7.021, 13.039], [3.582, 9.054, 11.644], [9.864, 2.434, 10.952], [1.152, 7.839, 11.441], [10.15, 5.696, 7.289], [6.42, 3.946, 13.407], [1.544, 3.213, 7.595], [5.978, 0.838, 9.436], [6.539, 0.26, 5.672], [0.088, 8.867, 8.991], [5.784, 6.479, 8.654], [7.687, 3.846, 7.803], [4.573, 2.698, 7.914], [3.944, 5.632, 12.51], [4.562, 6.754, 9.618], [0.469, 8.68, 7.409], [9.09, 5.178, 6.164], [5.481, 5.171, 12.766], [5.279, 3.87, 8.829], [5.418, 2.715, 13.618], [10.352, 9.984, 6.633], [1.783, 2.678, 11.881], [10.013, 8.155, 11.623], [9.738, 0.863, 8.764], [2.387, 8.267, 12.465], [5.798, 6.813, 7.047], [8.897, 5.691, 10.272], [4.536, 1.378, 8.87], [9.944, 0.983, 7.163], [3.575, 8.362, 7.495], [2.89, 4.516, 12.785], [6.461, 5.6, 6.218], [4.093, 5.934, 10.822], [6.073, 9.755, 6.888], [6.27, 2.726, 18.793], [9.519, 5.755, 8.782], [6.605, 8.215, 6.736], [3.15, 3.108, 7.254], [6.627, 10.364, 8.304], [1.504, 2.949, 9.182], [10.481, 7.232, 6.892], [4.68, 1.296, 23.919], [10.42, 3.334, 13.352], [1.178, 8.017, 25.309], [1.175, 9.271, 23.726], [9.812, 2.698, 21.802], [6.427, 5.432, 24.208], [4.59, 10.165, 20.163], [1.18, 6.546, 23.921], [6.426, 4.058, 25.679], [8.174, 9.273, 23.726], [9.927, 5.434, 24.209], [4.68, 2.765, 25.31], [8.799, 3.135, 19.525], [10.103, 1.274, 20.4], [4.553, 10.436, 17.088], [0.162, 8.23, 15.703], [8.177, 6.548, 23.918], [8.424, 8.59, 19.674], [8.184, 0.578, 20.257], [1.181, 4.02, 23.729], [6.298, 9.335, 15.947], [7.209, 7.193, 14.471], [2.852, 0.872, 20.112], [1.128, 8.864, 21.608], [4.669, 6.776, 17.983], [2.929, 1.618, 25.736], [2.927, 4.059, 25.687], [0.732, 4.833, 19.816], [8.275, 4.037, 21.562], [9.923, 1.619, 25.736], [2.93, 6.869, 25.736], [8.126, 2.039, 16.923], [6.636, 2.794, 21.459], [1.032, 3.974, 21.666], [3.218, 0.822, 18.18], [6.427, 9.309, 25.684], [8.178, 1.301, 23.91], [4.678, 6.548, 23.917], [6.236, 7.492, 18.978], [9.925, 0.183, 24.209], [4.812, 3.996, 21.53], [6.426, 6.867, 25.735], [9.928, 6.869, 25.735], [4.684, 9.272, 23.724], [4.675, 4.02, 23.728], [2.927, 0.183, 24.209], [7.973, 5.664, 20.202], [9.9, 8.004, 21.803], [1.177, 1.296, 23.926], [4.51, 8.975, 21.717], [4.679, 8.017, 25.308], [9.949, 0.018, 22.066], [2.928, 9.31, 25.677], [8.178, 2.767, 25.305], [6.167, 1.088, 20.298], [0.898, 7.577, 19.214], [8.178, 4.025, 23.723], [6.432, 1.616, 25.733], [8.177, 8.018, 25.31], [9.926, 4.061, 25.68], [6.43, 0.18, 24.208], [1.09, 10.26, 20.145], [2.909, 7.866, 21.444], [7.599, 9.038, 18.011], [8.332, 9.247, 21.534], [6.405, 7.842, 21.558], [1.178, 2.769, 25.313], [6.39, 10.411, 22.034], [2.928, 5.431, 24.213], [9.923, 9.31, 25.681], [2.929, 10.41, 22.103], [6.436, 5.247, 22.102], [1.35, 4.671, 14.68], [8.456, 9.692, 14.428], [7.519, 5.94, 15.912], [4.087, 1.585, 14.469], [3.682, 10.45, 15.153], [6.536, 6.461, 20.46], [9.85, 1.253, 16.712], [6.242, 0.023, 18.328], [4.303, 2.257, 20.678], [1.637, 9.132, 13.62], [5.698, 6.114, 16.494], [9.002, 10.19, 17.173], [2.939, 4.719, 21.985], [9.724, 4.913, 11.4], [5.914, 9.272, 13.06], [4.056, 8.504, 17.476], [7.728, 3.193, 18.178], [10.336, 3.044, 16.154], [9.942, 5.176, 22.142], [1.498, 2.318, 20.609], [4.944, 1.843, 16.035], [0.157, 0.406, 15.296], [6.983, 8.925, 14.456], [2.939, 5.755, 18.282], [0.42, 5.496, 17.026], [7.793, 3.495, 12.576], [7.726, 4.745, 17.439], [1.198, 5.997, 18.585], [0.017, 9.168, 14.467], [5.096, 5.487, 19.994]]}, "structure_after_r2SCAN": {"cell_angstrom": [10.5, 10.5, 31.0], "elements": "O O O O O O O O O O Si O O Si O Si O Si Si Si O O Si O Si Si O O O O O O O O O Si Si Si Si O O O O Si Si Si Si O O O O O O Si O Si Si Si O Si Si O O O Si O O O O O O O O O Hf O O Hf O O O O Hf Hf O Hf Hf O O O O O O O Hf Hf Hf O O O Hf O O O O Hf O O O O O Hf Hf O O O O Hf O O O Hf Hf O O Hf Hf O O O Hf O Hf O O Hf Hf O Hf O Hf O O O O O W W O V W O O O O O O O O O V O O O O O V O O O O W V O", "tags": "111111010110011001101100110001111110100000001100101011010100010101000000212212122222111121121111122112211112221212222211212122112222211111212211111111111111111111111111111111", "positions_angstrom": [[8.334, 7.405, 16.86], [2.616, 2.407, 14.345], [9.753, 9.658, 11.158], [1.263, 0.57, 10.239], [4.285, 0.797, 12.728], [7.025, 4.584, 14.803], [4.453, 9.65, 7.025], [0.47, 1.476, 18.201], [8.537, 1.467, 6.576], [9.059, 7.172, 10.871], [0.264, 4.579, 15.551], [7.376, 3.233, 5.264], [0.946, 4.693, 7.265], [1.784, 3.503, 13.319], [5.752, 10.403, 10.712], [6.876, 3.673, 9.187], [5.668, 2.308, 6.788], [4.97, 10.012, 12.091], [1.052, 2.167, 10.576], [7.638, 4.477, 6.304], [7.497, 4.85, 10.141], [6.95, 2.132, 9.706], [7.037, 1.801, 6.049], [3.736, 7.984, 9.084], [9.498, 3.431, 12.124], [10.415, 10.279, 9.818], [4.227, 7.091, 6.677], [0.634, 2.072, 6.857], [2.06, 8.692, 7.159], [9.411, 5.403, 15.177], [10.002, 8.013, 13.234], [3.382, 6.927, 13.061], [3.771, 8.971, 11.69], [9.941, 2.344, 10.966], [1.298, 7.828, 11.424], [10.15, 5.696, 7.289], [6.572, 3.946, 13.42], [1.544, 3.213, 7.595], [5.978, 0.838, 9.436], [6.539, 0.26, 5.672], [0.088, 8.867, 8.991], [5.784, 6.479, 8.654], [7.687, 3.846, 7.803], [4.573, 2.698, 7.914], [4.07, 5.571, 12.502], [4.597, 6.795, 9.649], [0.469, 8.68, 7.409], [9.09, 5.178, 6.164], [5.614, 5.137, 12.744], [5.279, 3.87, 8.829], [5.616, 2.672, 13.61], [10.352, 9.984, 6.633], [1.887, 2.596, 11.847], [10.157, 8.126, 11.649], [9.738, 0.863, 8.764], [2.532, 8.213, 12.478], [5.798, 6.813, 7.047], [8.952, 5.661, 10.292], [4.536, 1.378, 8.87], [9.944, 0.983, 7.163], [3.575, 8.362, 7.495], [3.07, 4.394, 12.7], [6.461, 5.6, 6.218], [4.186, 5.929, 10.831], [6.073, 9.755, 6.888], [6.564, 2.854, 18.792], [9.519, 5.755, 8.782], [6.605, 8.215, 6.736], [3.15, 3.108, 7.254], [6.627, 10.364, 8.304], [1.504, 2.949, 9.182], [10.481, 7.232, 6.892], [5.009, 1.445, 23.92], [10.558, 3.291, 13.319], [1.507, 8.166, 25.31], [1.504, 9.42, 23.727], [10.143, 2.871, 21.772], [6.756, 5.582, 24.21], [4.922, 10.34, 20.171], [1.509, 6.694, 23.922], [6.755, 4.207, 25.68], [8.503, 9.422, 23.727], [10.256, 5.583, 24.21], [5.008, 2.914, 25.312], [9.109, 3.286, 19.492], [10.434, 1.437, 20.384], [4.84, 10.548, 17.119], [0.354, 8.244, 15.707], [8.506, 6.697, 23.92], [8.651, 8.72, 19.677], [8.519, 0.726, 20.264], [1.51, 4.169, 23.73], [6.58, 9.423, 15.94], [7.427, 7.277, 14.423], [3.176, 1.057, 20.118], [1.472, 9.082, 21.646], [4.918, 6.883, 17.974], [3.258, 1.767, 25.738], [3.256, 4.208, 25.688], [1.045, 5.113, 19.845], [8.598, 4.202, 21.557], [10.252, 1.768, 25.737], [3.258, 7.018, 25.738], [8.388, 2.066, 16.951], [6.966, 2.957, 21.455], [1.354, 4.163, 21.646], [3.518, 0.954, 18.192], [6.756, 9.458, 25.685], [8.507, 1.45, 23.911], [5.007, 6.697, 23.918], [6.492, 7.608, 18.952], [10.254, 0.332, 24.211], [5.127, 4.16, 21.535], [6.755, 7.016, 25.737], [10.256, 7.018, 25.736], [5.013, 9.421, 23.725], [5.004, 4.17, 23.729], [3.256, 0.332, 24.21], [8.265, 5.814, 20.173], [10.261, 8.184, 21.726], [1.506, 1.445, 23.927], [4.836, 9.14, 21.708], [5.008, 8.166, 25.31], [10.291, 0.188, 22.066], [3.257, 9.459, 25.679], [8.506, 2.916, 25.306], [6.5, 1.242, 20.315], [1.13, 7.729, 18.762], [8.507, 4.174, 23.724], [6.761, 1.765, 25.734], [8.506, 8.167, 25.311], [10.255, 4.21, 25.681], [6.759, 0.33, 24.209], [1.423, 10.434, 20.142], [3.223, 8.061, 21.381], [7.849, 9.103, 17.998], [8.674, 9.404, 21.525], [6.705, 7.986, 21.544], [1.506, 2.918, 25.314], [6.715, 10.559, 22.037], [3.257, 5.58, 24.214], [10.252, 9.459, 25.682], [3.255, 10.583, 22.104], [6.753, 5.413, 22.09], [1.514, 4.684, 14.551], [8.699, 9.751, 14.363], [7.743, 6.004, 15.882], [4.247, 1.613, 14.472], [3.998, 10.452, 15.143], [6.83, 6.61, 20.447], [10.115, 1.28, 16.683], [6.544, 0.127, 18.308], [4.628, 2.424, 20.691], [1.828, 9.116, 13.618], [5.951, 6.227, 16.478], [9.274, 10.232, 17.161], [3.263, 4.886, 21.991], [9.829, 4.826, 11.334], [6.09, 9.383, 13.086], [4.335, 8.625, 17.491], [8.026, 3.275, 18.158], [10.533, 3.042, 16.029], [10.252, 5.337, 22.142], [1.808, 2.521, 20.544], [5.053, 1.973, 16.036], [0.414, 0.404, 15.26], [7.212, 8.999, 14.434], [3.196, 5.838, 18.154], [0.65, 5.411, 16.941], [7.924, 3.474, 12.579], [7.988, 4.819, 17.389], [1.446, 6.082, 18.425], [0.209, 9.182, 14.472], [5.381, 5.631, 19.987]]}, "notes_on_the_results": {"note": "This is one small cell. Its step scatters from cell to cell by 0.6 to 1.2 V, depending on the layer, so only the mean of many is a prediction. A state's shares are as the DFT code divides it among the atoms, and another division would give other shares. In 26 of the 107 cells in the mean, cutting 3 bonds or fewer would part the two films. The other 81 have a mean shift of −0.27 ± 0.08 V."}, "run_times": ["melt and quench of 2 cells with the learned potential PET-MAD, 64 runs (174 atoms): 2,150 to 5,982 s each on 4 vCPUs (AMD EPYC, Intel Xeon).", "r²SCAN relaxation, 128 runs (174 atoms): 134 to 1,128 s each on 16 vCPUs (AMD EPYC, Intel Xeon).", "HSE06 single point (174 atoms): 727 s on 16 vCPUs (AMD EPYC)."]}